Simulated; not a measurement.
{"formula": "NiPdAuIn", "space_group": "Pmmm", "property": "plasma frequency and Fermi velocity", "method": {"name": "r²SCAN", "program": "The DFT code and BoltzTraP2 26.3.1", "known_error": "In our tests on 28 metals, its plasma frequencies missed the measured ones by 13% in the median and were mostly too high, most of all in the magnets Fe and FeSn, at 1.7 and 2.6 times the measured."}, "notes": ["BoltzTraP2 interpolated the bands from 3588 irreducible k-points. The sums over the Fermi surface are at 300 K, without spin–orbit coupling. The plasma frequency is Drude's, unscreened. All electrons are taken to have one mean free path λ, which isn't calculated. Correlations that make electrons heavier are left out."], "values": {"plasma_frequency_eV": 3.72, "rms_fermi_velocity_1e5_m_per_s": 6.41, "resistivity_times_mean_free_path_1e-16_ohm_m2": 23.7, "lowest_plasma_frequency_eV": 3.27, "highest_plasma_frequency_eV": 4.34, "resistivity_times_mean_free_path_along_best_axis_1e-16_ohm_m2": 18.4, "resistivity_times_mean_free_path_along_worst_axis_1e-16_ohm_m2": 29.0}, "structure": {"cell": {"a": 3.779, "b": 4.017, "c": 4.098}, "sites": [["Ni", "1a", 0, 0, 0], ["Pd", "1g", 0, 0.5, 0.5], ["Au", "1f", 0.5, 0.5, 0], ["In", "1d", 0.5, 0, 0.5]], "relaxed_in": "r²SCAN", "starting_structure": "a calculated one from the Alexandria database"}, "ground_state": {"method": "r²SCAN", "program": "dft", "energy_above_hull_meV_per_atom": 51, "magnetic_order": "none"}, "notes_on_the_results": {"notes": ["The plasma frequency is 4.34 eV along a, 3.45 along c and 3.27 along b, with a root mean square of 3.72. On their own k-mesh, these sums have 0.20 states per eV and atom at the Fermi level.", "The resistivity times λ is 18.4 × 10⁻¹⁶ Ω m² along a, 26.3 along c and 29.0 along b, with a harmonic mean of 23.7."]}, "run_times": {"this_property": ["r²SCAN single point with band energies, 5 runs (4 atoms, 686 k-points): from 12 s (bands at 205 k-points) to 19 s (bands at 320 k-points) on 4 vCPUs (AMD EPYC), summing to 81 s.", "r²SCAN single point with band energies, 3 runs (4 atoms, 686 k-points): from 11 s to 13 s (both of those: bands at 1,794 k-points) on 16 vCPUs (AMD EPYC), summing to 36 s.", "BoltzTraP2, band interpolation and Boltzmann transport, 3 runs (4 atoms, 5 bands): from 6 s (205 irreducible k-points) to 16 s (1,305 irreducible k-points) on 4 vCPUs (AMD EPYC), summing to 29 s.", "BoltzTraP2, band interpolation and Boltzmann transport (4 atoms, 5 bands, 3,588 irreducible k-points): 61 s on 32 vCPUs (AMD EPYC).", "Together these used 49 vCPU-minutes."]}}